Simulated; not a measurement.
{"material": "amorphous SiO₂/largely crystalline HfO₂ with an oxide layer of 75% Li and 25% Y", "family": "dipole layers between amorphous silica and largely crystalline hafnia", "design": {"dopant": "Y", "codopant": "Li", "share": 75}, "added_cations_1e14_per_cm2": {"Li": 5.44, "Y": 1.81}, "method": "Learned potentials made this structure. NEP89 quenched the two films, and PET-MAD relaxed them, and then, with every mass set to 25 u, melted the middle of the stack at 5000 K, held it at 3200 K for 4.5 ps, cooled it to 1400 K in 9 ps and then to 100 K, and relaxed it. r²SCAN at 500 eV (PAW, Γ point, dipole correction) then relaxed it for up to 12 steps, towards 0.12 eV/Å. Atoms tagged 0 stayed where the potentials put them, and those tagged 2 moved as one body. The undoped stacks' and crystalline oxides' values were calculated beforehand in the DFT code, with the same PAW files. A threshold shift is the vacuum step of a blank, which is the same stack with a layer of HfO₂, less this stack's.", "check_against_measurements": "This method missed its check: for six elements, differences between mean shifts were 0.32 V off, where 0.25 was allowed and predicting no change gives 0.44. That supports a large change's direction, and not its size. The other quantities are unchecked. No measured shift was compared for Li. Measured with Y alone, in other stacks: −0.14 V for 0.1 nm of its oxide, and −0.22 V for 0.7 nm (Zheng et al., IEEE Transactions on Electron Devices, 2022).", "limits": "There is no silicon channel, gate metal or fixed charge, and the layer was put at the interface by hand. The potentials have no explicit long-range electrostatics. PET-MAD's energies favour large dipoles more than r²SCAN's do, so it probably exaggerates differences between layers. The slab's free faces can set its gap. The melt's height is fixed by an assumed volume for each oxide, which the added thickness mostly repeats.", "note": "This is one small glass. Its step scatters from glass to glass by 0.6 to 1.2 V, depending on the layer, so only the mean of many is a prediction. A state's shares are as the DFT code divides it among the atoms, and another division would give other shares.", "zero_of_the_shifts": "The blank only adds HfO₂ to HfO₂, which should shift nothing, yet its vacuum step lies 0.26 ± 0.05 V from that of the stack with no layer, for an unknown cause. So the zero of these shifts is unsure by about that much, and those from the blank were mostly more negative than the measured ones.", "threshold_shift_of_all_cells_V": {"mean": -0.751, "standard_error": 0.082, "cells": 127, "mean_from_the_stack_with_no_layer": -0.49}, "r2SCAN": {"vacuum_step_hafnia_less_silica_eV": -2.479, "slab_gap_eV": 3.267, "highest_filled_state_shares": {"Si": 0.03, "O": 0.94, "Hf": 0.0, "Li": 0.03, "Y": 0.0}, "lowest_empty_state_shares": {"Si": 0.0, "O": 0.4, "Hf": 0.6, "Li": 0.0, "Y": 0.0}, "threshold_shift_V": 0.626, "largest_force_left_eV_per_angstrom": 0.107, "dopants": {"Li": {"effective_coordination_number": 3.07, "oxygen_bond_angstrom": 1.93, "share_of_its_oxygens_on_Si": 0.63, "share_of_its_oxygens_on_Hf": 0.42}, "Y": {"effective_coordination_number": 5.39, "oxygen_bond_angstrom": 2.231, "share_of_its_oxygens_on_Si": 0.7, "share_of_its_oxygens_on_Hf": 0.3}}, "Si_O_Si_bridges": 41, "oxygens_on_one_Si": 14, "O_O_bonds": 0}, "structure_from_the_learned_potentials": {"cell_angstrom": [10.5, 10.5, 28.0], "elements": "Si Si Si O O O O O Si O O O O O O O O O Si O Si O O O Si O O O O O Si O Si O O Si Si O Si Si Si O O O Si O O O Si O O Si O Si Si O O O O O O O O Si O O O Si Si O Si Si Hf O O Hf Hf O Hf O O O O O O Hf O Hf O Hf Hf O O Hf Hf O O O O Hf O O Hf O O O O Hf Hf Hf O Hf O O O O O Hf O O O O O Hf O Hf Hf O Hf O O O Hf O Hf O O O O O Hf O O O O O Li Li Li O Y Li Y O O Li O Li", "tags": "10100011001001011011010010101011010110001111011001101101000110010101100012212221222112122222121212221112112111221111212111212122111122222121112111111111111111", "positions_angstrom": [[3.413, 7.812, 13.688], [5.356, 6.507, 5.95], [5.6, 1.537, 9.283], [4.18, 5.397, 5.789], [1.628, 4.806, 5.717], [1.114, 8.47, 7.884], [7.015, 1.806, 12.52], [6.922, 2.787, 15.201], [8.049, 5.33, 6.162], [6.78, 2.412, 8.615], [0.178, 4.396, 11.993], [6.089, 2.103, 6.098], [2.906, 4.525, 8.013], [2.683, 2.439, 12.08], [0.042, 10.028, 6.085], [8.794, 0.024, 11.784], [6.604, 8.703, 15.097], [6.75, 5.894, 5.357], [2.925, 5.574, 9.302], [4.347, 6.529, 13.646], [1.043, 8.726, 6.292], [5.345, 7.985, 9.93], [2.514, 9.02, 5.733], [9.442, 9.755, 8.418], [0.831, 1.889, 9.459], [4.476, 9.098, 7.636], [2.552, 8.031, 12.296], [7.927, 3.803, 6.67], [3.156, 10.354, 11.315], [8.487, 1.21, 6.867], [0.261, 4.698, 10.455], [2.382, 1.505, 9.531], [0.017, 8.71, 9.042], [10.187, 1.612, 13.55], [3.513, 2.834, 6.076], [3.164, 1.482, 10.928], [10.206, 0.671, 12.259], [0.571, 7.324, 5.631], [4.574, 1.642, 6.449], [4.758, 7.742, 8.47], [6.147, 2.211, 13.876], [0.216, 1.266, 10.846], [2.682, 3.119, 15.208], [4.399, 9.131, 13.752], [0.358, 5.767, 6.07], [0.605, 3.432, 9.512], [0.912, 9.101, 10.355], [5.62, 6.753, 7.533], [9.351, 6.058, 8.596], [3.972, 5.128, 10.427], [9.259, 5.061, 9.845], [4.083, 9.208, 6.055], [6.515, 9.656, 12.421], [0.717, 5.482, 15.309], [9.804, 0.37, 7.289], [9.598, 7.46, 9.366], [4.896, 7.964, 5.331], [0.142, 5.61, 7.691], [4.504, 1.344, 8.054], [6.504, 0.419, 10.192], [1.444, 5.749, 10.019], [0.369, 1.413, 7.994], [4.37, 0.25, 5.632], [5.925, 9.598, 13.934], [9.456, 5.36, 5.335], [2.715, 0.554, 15.223], [3.315, 7.041, 8.636], [1.888, 9.328, 11.608], [7.246, 0.43, 11.674], [8.207, 6.273, 7.482], [3.06, 4.377, 6.39], [7.349, 2.369, 7.079], [6.198, 7.815, 16.867], [9.91, 5.238, 22.613], [6.413, 8.045, 22.668], [9.666, 8.017, 16.546], [1.164, 9.196, 22.237], [9.912, 10.488, 22.614], [8.161, 3.945, 22.242], [5.736, 0.665, 14.398], [1.162, 7.726, 20.847], [1.16, 5.202, 20.655], [2.911, 5.238, 22.609], [1.781, 3.269, 18.03], [7.999, 6.819, 16.968], [2.912, 1.362, 21.139], [1.135, 8.686, 16.946], [8.164, 9.195, 22.242], [6.409, 2.795, 22.669], [6.411, 1.359, 21.144], [1.161, 3.946, 22.237], [8.159, 2.474, 20.855], [6.309, 1.172, 19.019], [2.913, 6.612, 21.139], [8.244, 5.425, 18.528], [4.67, 10.451, 20.656], [4.478, 3.628, 17.121], [2.913, 8.048, 22.664], [4.667, 5.202, 20.657], [4.662, 3.946, 22.239], [10.435, 4.069, 15.272], [8.146, 1.456, 17.134], [1.02, 10.165, 18.557], [8.162, 7.725, 20.853], [4.724, 1.062, 16.985], [6.607, 9.255, 18.158], [8.161, 5.199, 20.659], [2.845, 7.581, 17.264], [1.189, 9.898, 15.156], [2.799, 2.026, 16.785], [4.664, 7.726, 20.851], [9.91, 1.36, 21.142], [9.981, 1.078, 19.108], [9.641, 4.08, 18.149], [10.24, 6.751, 15.163], [6.295, 6.479, 18.936], [8.161, 10.45, 20.659], [6.353, 2.361, 17.175], [6.411, 5.236, 22.616], [0.981, 0.797, 16.904], [9.683, 9.517, 15.368], [1.959, 5.399, 14.276], [1.16, 10.451, 20.655], [8.194, 0.105, 18.564], [9.915, 8.047, 22.665], [4.559, 10.242, 18.545], [4.665, 9.196, 22.24], [1.16, 2.475, 20.848], [0.953, 4.911, 18.541], [5.067, 3.331, 13.499], [2.918, 0.969, 18.917], [9.952, 6.463, 19.017], [6.413, 6.609, 21.143], [4.662, 2.476, 20.849], [9.911, 6.611, 21.14], [6.412, 10.486, 22.618], [2.913, 10.488, 22.607], [4.404, 8.888, 16.9], [2.91, 2.798, 22.663], [9.605, 9.191, 18.296], [4.824, 5.099, 18.472], [2.446, 8.13, 14.987], [9.912, 2.797, 22.666], [0.866, 10.008, 12.764], [6.704, 4.024, 18.275], [4.658, 6.326, 16.776], [5.142, 9.434, 10.902], [9.033, 2.727, 15.017], [4.308, 10.371, 15.531], [2.981, 6.144, 18.875], [1.206, 3.299, 13.477], [4.28, 3.744, 11.634], [4.04, 4.733, 14.918], [4.678, 2.018, 10.541], [2.816, 8.931, 18.789], [10.182, 2.31, 17.653], [1.461, 5.892, 16.807], [4.795, 6.606, 11.105]]}, "structure_after_r2SCAN": {"cell_angstrom": [10.5, 10.5, 28.0], "elements": "Si Si Si O O O O O Si O O O O O O O O O Si O Si O O O Si O O O O O Si O Si O O Si Si O Si Si Si O O O Si O O O Si O O Si O Si Si O O O O O O O O Si O O O Si Si O Si Si Hf O O Hf Hf O Hf O O O O O O Hf O Hf O Hf Hf O O Hf Hf O O O O Hf O O Hf O O O O Hf Hf Hf O Hf O O O O O Hf O O O O O Hf O Hf Hf O Hf O O O Hf O Hf O O O O O Hf O O O O O Li Li Li O Y Li Y O O Li O Li", "tags": "10100011001001011011010010101011010110001111011001101101000110010101100012212221222112122222121212221112112111221111212111212122111122222121112111111111111111", "positions_angstrom": [[3.289, 7.855, 13.642], [5.356, 6.507, 5.95], [5.576, 1.554, 9.274], [4.18, 5.397, 5.789], [1.628, 4.806, 5.717], [1.114, 8.47, 7.884], [6.898, 1.804, 12.509], [6.61, 2.967, 15.082], [8.049, 5.33, 6.162], [6.78, 2.412, 8.615], [0.044, 4.473, 11.935], [6.089, 2.103, 6.098], [2.906, 4.525, 8.013], [2.543, 2.475, 11.961], [0.042, 10.028, 6.085], [8.678, 0.001, 11.685], [6.595, 8.781, 15.185], [6.75, 5.894, 5.357], [2.92, 5.584, 9.29], [4.218, 6.572, 13.664], [1.043, 8.726, 6.292], [5.373, 7.972, 9.919], [2.514, 9.02, 5.733], [9.442, 9.755, 8.418], [0.832, 1.894, 9.436], [4.476, 9.098, 7.636], [2.541, 8.072, 12.203], [7.927, 3.803, 6.67], [3.175, 10.388, 11.357], [8.487, 1.21, 6.867], [0.261, 4.716, 10.403], [2.344, 1.378, 9.511], [0.017, 8.71, 9.042], [10.065, 1.558, 13.455], [3.513, 2.834, 6.076], [3.14, 1.492, 10.891], [10.083, 0.651, 12.14], [0.571, 7.324, 5.631], [4.574, 1.642, 6.449], [4.758, 7.742, 8.47], [5.929, 2.252, 13.78], [0.083, 1.31, 10.768], [2.312, 3.227, 15.086], [4.331, 9.129, 13.85], [0.358, 5.767, 6.07], [0.73, 3.448, 9.524], [0.934, 9.161, 10.296], [5.62, 6.753, 7.533], [9.351, 6.058, 8.596], [3.979, 5.138, 10.403], [9.246, 5.001, 9.781], [4.083, 9.208, 6.055], [6.421, 9.666, 12.48], [0.352, 5.597, 14.978], [9.804, 0.37, 7.289], [9.617, 7.446, 9.396], [4.896, 7.964, 5.331], [0.142, 5.61, 7.691], [4.504, 1.344, 8.054], [6.394, 0.401, 10.202], [1.442, 5.778, 10.013], [0.369, 1.413, 7.994], [4.37, 0.25, 5.632], [5.853, 9.642, 14.004], [9.456, 5.36, 5.335], [2.317, 0.665, 14.984], [3.315, 7.041, 8.636], [1.884, 9.374, 11.548], [7.132, 0.414, 11.673], [8.207, 6.273, 7.482], [3.06, 4.377, 6.39], [7.349, 2.369, 7.079], [5.719, 7.751, 16.851], [9.373, 5.228, 22.349], [5.876, 8.035, 22.404], [8.97, 8.189, 15.919], [0.626, 9.186, 21.973], [9.375, 10.478, 22.35], [7.624, 3.935, 21.978], [5.58, 0.721, 14.396], [0.625, 7.716, 20.583], [0.623, 5.192, 20.391], [2.373, 5.228, 22.344], [1.296, 3.324, 17.807], [7.521, 6.764, 16.68], [2.375, 1.352, 20.874], [0.535, 8.7, 16.577], [7.627, 9.185, 21.977], [5.872, 2.785, 22.405], [5.874, 1.349, 20.88], [0.624, 3.936, 21.972], [7.622, 2.464, 20.591], [5.792, 1.2, 18.78], [2.375, 6.602, 20.874], [7.778, 5.419, 18.229], [4.133, 10.441, 20.392], [4.01, 3.592, 16.968], [2.376, 8.038, 22.4], [4.13, 5.192, 20.393], [4.125, 3.936, 21.975], [10.074, 4.191, 14.932], [7.62, 1.403, 16.902], [0.434, 10.143, 18.231], [7.625, 7.715, 20.588], [4.256, 1.065, 16.763], [6.03, 9.219, 18.133], [7.624, 5.189, 20.394], [2.301, 7.627, 16.947], [0.791, 10.0, 14.896], [2.346, 2.058, 16.609], [4.127, 7.716, 20.586], [9.372, 1.35, 20.877], [9.439, 1.025, 18.842], [9.154, 4.102, 17.794], [9.844, 6.857, 14.791], [5.778, 6.506, 18.668], [7.624, 10.44, 20.395], [5.882, 2.378, 16.986], [5.874, 5.226, 22.352], [0.504, 0.833, 16.644], [9.297, 9.684, 14.769], [1.698, 5.495, 14.08], [0.623, 10.441, 20.39], [7.639, 0.069, 18.318], [9.378, 8.037, 22.4], [4.034, 10.246, 18.291], [4.128, 9.186, 21.975], [0.622, 2.465, 20.583], [0.456, 4.97, 18.254], [4.79, 3.28, 13.35], [2.402, 0.998, 18.672], [9.431, 6.442, 18.806], [5.876, 6.599, 20.878], [4.125, 2.466, 20.585], [9.374, 6.601, 20.876], [5.875, 10.476, 22.353], [2.376, 10.478, 22.343], [3.976, 8.864, 16.701], [2.373, 2.788, 22.398], [8.984, 9.2, 17.775], [4.287, 5.095, 18.247], [2.17, 8.201, 14.806], [9.375, 2.787, 22.402], [0.772, 10.018, 12.628], [6.202, 4.048, 18.074], [4.162, 6.302, 16.581], [5.044, 9.383, 10.92], [8.671, 3.011, 14.672], [3.898, 10.445, 15.249], [2.439, 6.175, 18.635], [1.002, 3.274, 13.331], [4.151, 3.74, 11.554], [3.753, 4.742, 14.751], [4.632, 2.076, 10.508], [2.225, 8.982, 18.452], [9.632, 2.288, 17.384], [0.968, 5.961, 16.533], [5.052, 6.482, 10.967]]}, "run_times": ["melt and quench of 2 cells with the learned potential PET-MAD, 64 runs (158 atoms): 1,985 to 5,179 s each on 4 vCPUs (AMD EPYC, Intel Xeon).", "r²SCAN relaxation, 127 runs (158 atoms): 90 to 595 s each on 16 vCPUs (AMD EPYC, Intel Xeon).", "HSE06 single point, 4 runs (158 atoms): 403 to 1,016 s each on 16 vCPUs (AMD EPYC, Intel Xeon)."]}